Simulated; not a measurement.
{"film": "amorphous InGaZnO₄ of low density (5.24 g/cm³)", "defect": "an oxygen vacancy", "method": "Plane-wave PAW DFT in VASP 6.6.1, with the potentials In_d, Ga_d_GW, Zn, O and H, at 450 eV, in a periodic amorphous cell of about 72 metal atoms, made self-consistent at the one k-point (¼, ¼, ¼). Each run begins with a rough one in PBEsol, which in a charged cell gives a BRMIX warning, as it starts from neutral atoms. Every run is a single point at a structure that r²SCAN relaxed in our DFT code, in a cell that a learned potential had quenched. A defect's structure is a minimum from a search about one site. It needn't be the lowest there, nor its charge the stable one. The cell has one defect for about 100 O, and a uniform background cancels any charge. Its O are matched to the perfect film's by the least movement, which also names any vacant site, and a distance from the defect is from the nearest of that site and its H. r²SCAN and LAK are meta-GGAs, and HSE06 is a screened hybrid. A shift is a core electron's binding energy, as XPS sees it, less its element's mean in the perfect cell. An initial-state shift has no hole, and is that of the depth of r²SCAN's 1s level, for the metals too. A shift with the hole comes from the cost in total energy of taking an electron from one atom's O 1s, In 3d, Ga 2p or Zn 2p shell and out of the cell, while the valence electrons relax, without spin, and the atoms and the other core electrons are held. That cost less the 1s level's depth is set against its mean over eight O, or two atoms of that metal, drawn at random from the perfect cell, and the difference is added to the initial-state shift. A defect's cell is aligned with the perfect one on the levels of the half of the atoms that lie furthest from the defect. The atoms described are any hydroxyl's O, the nearest metal to any H on metal and, where electrons are trapped, the nearby metal or pair of metals whose spheres gain most s electrons in r²SCAN. Beside an H, those must also match the metals that hold the electrons in our DFT code. If that leaves no O or no metal, the most changed one is added, which is that within 4 Å whose 1s level the defect moves most, up or down. In, Ga and Zn count as bonded to O within 2.65, 2.35 and 2.5 Å, and to H within 2.45, 2.2 and 2.25, and H to O within 1.3.", "film's_making": "The film is modelled by 8 cubic, periodic and stoichiometric cells of 168 atoms, with no surface and no hydrogen of their own. A learned potential cooled each from a melt, at 10 K/ps from 1,900 to 700 K, in a swollen box that it then released, which left it less dense, with wider voids. r²SCAN relaxed the cells to zero pressure, though a cube keeps a shear stress of about 1 GPa, and aged them: it put a vacancy (neutral, and +2) or a proton at each O, or a hydride beside each metal atom, relaxed, undid that and relaxed again, and kept any form that was over 0.04 eV lower with no O–O or metal–metal bond. A wider search can still find lower ones. A sputtered or ALD film isn't made so, and its structure may differ.", "known_errors": "An initial-state shift can have the wrong sign beside a defect: in our first 450 or so defects, r²SCAN's hole added 0.4 to 1.0 eV at a hydroxyl, and took 0.3 to 1.0 eV from a metal with trapped electrons, 0.2 ± 0.1 from a hydride's metal and 0.1 ± 0.2 from an O beside a vacancy. Beside a charged defect that was alone, with no free carriers, the shifts would be roughly 0.2 eV higher for each positive charge and lower for each negative one, which can be 100% of them, and that isn't added. The few drawn atoms leave the zero of the shifts with a hole unsure by about 0.04 eV, or 8% of a shift of 0.5 eV. In five defects' cells, a cutoff of 600 eV or four k-points moved r²SCAN's shifts by at most 0.01 eV, or 2% of their mean size. Between gases, such shifts were within about 5% of those of PySCF with all electrons, though each metal had only two or three gases. No larger cell was tried, and no second code has repeated a film.", "lab_check": "Against hydroxyls' measured O 1s shifts in eight crystalline hydroxides and oxyhydroxides, r²SCAN's were 14% (0.16 eV) off on average, mostly too small, which passes our bar of 25%. LAK's and HSE06's were 12% off. In amorphous InGaZnO₄, ZnGa₂O₄ and ZnAl₂O₄, seven separations of O 1s from a metal's line, less the same in that metal's own oxide, were 92% (0.23 eV) off in r²SCAN, which misses that bar, though the sources themselves scatter by 0.1 to 0.3 eV. The shifts of metal–metal bonds in GaSe and InSe had the right sign and were 33% too small, but are too few for a test. No shift at a vacancy or a hydride was checked.", "series": "XPS shifts: oxygen vacancies in amorphous InGaZnO₄ of low density (5.24 g/cm³)", "cell": {"name": "cell 1, site 110", "atoms_with_no_defect": "In24 Ga24 Zn24 O96", "side_Å": 13.43, "film's_density_g/cm³": 5.24}, "charge": "+2", "metals_about_the_vacant_site_in_the_perfect_film": "InGaZn", "atoms_within_4_Å_of_the_defect_or_described_below,_by_their_numbers_in_this_cell,_xyz_in_Å": "the vacant site: 0.00 0.00 0.00; O 126: 1.80 0.62 0.67; Zn 63: -1.27 -1.24 -1.31; In 14: 0.25 2.04 0.79; O 120: -1.26 1.98 -0.59; Ga 29: 1.94 -0.81 1.91; O 143: -2.84 -0.76 -0.41; O 142: 0.14 -2.41 -1.75; O 138: 0.42 -1.48 2.62; Zn 71: -2.80 1.20 0.26; O 107: 0.07 1.41 2.76; O 149: 2.28 -2.11 0.49; O 72: -2.67 0.67 2.07; In 16: -1.17 -0.33 3.33; O 147: -1.63 -0.66 -3.10; Ga 34: 1.73 -2.98 -1.02; In 2: 3.44 1.49 -0.32; O 100: 1.18 3.74 0.21", "about_this_form": ["The film doesn't go back once this defect is undone, so its changes include a lasting rearrangement."], "atoms": [{"line": "O 1s of atom 142", "is": "the most changed O within 4 Å", "neighbours_(and_how_many_O_each_metal_has)": "Ga at 1.84 Å (4 O), Zn at 1.88 Å (3 O), In at 2.15 Å (5 O)", "from_the_defect_Å": 2.98, "in_the_perfect_film": "Ga at 1.83 Å (4 O), Zn at 2.03 Å (4 O), In at 2.10 Å (5 O)", "moved_from_there_Å": 0.17, "initial-state_shift_in_r²SCAN_eV": 0.34, "of_which_the_change_from_the_perfect_film_eV": 0.51, "shift_with_the_hole_eV": {"r²SCAN": 0.46, "LAK": 0.48, "HSE06": 0.48}}, {"line": "Zn 2p of atom 63", "is": "the most changed metal within 4 Å", "neighbours": "O at 1.87, 1.88 and 1.92 Å; nearest metal In at 3.02 Å", "from_the_defect_Å": 2.2, "in_the_perfect_film": "O at 1.90, 1.92, 2.03 and 2.05 Å; nearest metal In at 3.13 Å", "moved_from_there_Å": 0.36, "initial-state_shift_in_r²SCAN_eV": 0.86, "of_which_the_change_from_the_perfect_film_eV": 1.1, "shift_with_the_hole_eV": {"r²SCAN": 0.77, "LAK": 0.75, "HSE06": 0.82}}], "other_atoms_within_4_Å": {"columns": "the atom (and its neighbours), its distance from the defect in Å, its initial-state shift in r²SCAN, and the change in that from the perfect film, in eV", "rows": ["O 126 (In2Ga) 2.02 0.12 0.20", "In 14 (4 O) 2.21 0.21 0.13", "O 120 (In2Zn) 2.42 0.33 0.31", "Ga 29 (5 O, was 4 O) 2.84 0.66 0.89", "O 143 (InZn3) 2.97 0.65 0.39", "O 138 (InGaZn) 3.04 0.13 0.30", "Zn 71 (4 O) 3.06 0.48 0.09", "O 107 (In2Ga) 3.10 0.07 0.20", "O 149 (InGa2) 3.15 0.10 0.02", "O 72 (In3Zn) 3.44 0.19 0.20", "In 16 (6 O) 3.54 -0.09 0.14", "O 147 (In2Zn2) 3.56 -0.35 -0.03", "Ga 34 (4 O) 3.60 0.23 0.11", "In 2 (4 O, was 5 O) 3.76 0.19 0.16", "O 100 (InZn3, was In2Zn2) 3.93 -0.27 -0.14"]}, "initial-state_shifts_in_r²SCAN_of_the_cell's_95_O": {"mean_change_from_the_perfect_film_of_the_10_within_4_Å_eV": 0.2, "greatest_eV": {"here": 0.9, "at_the_same_sites_in_the_perfect_film": 0.74}, "number_over_+0.8_eV": {"here": 1, "at_the_same_sites_in_the_perfect_film": 0}}, "rough_addition_to_the_shifts_beside_the_defect_if_it_were_alone,_with_no_background_or_free_carriers,_as_a_point_charge_in_the_film's_calculated_static_permittivity_eV": 0.5, "mean_seconds_for_one_hole_on_16_vCPUs,_with_the_last_two_starting_from_r²SCAN's_orbitals": {"the start in PBEsol": 263, "r²SCAN": 406, "LAK": 526, "HSE06": 2386}, "run_times": ["r²SCAN ground state, with core levels and field gradients, in VASP, 2 runs (167 to 168 atoms): 821 to 1,159 s each on 16 vCPUs (AMD EPYC, Intel Xeon).", "single points with a core hole in r²SCAN, then LAK, then HSE06, in VASP, 2 runs (167 atoms): 3,014 to 4,152 s each on 16 vCPUs (AMD EPYC, Intel Xeon).", "LAK ground state, with core levels and field gradients, in VASP (167 atoms): 779 s on 16 vCPUs (Intel Xeon).", "HSE06 ground state, with core levels and field gradients, in VASP (167 atoms): 2,753 s on 16 vCPUs (Intel Xeon)."]}